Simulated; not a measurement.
{"formula": "ZnSb", "space_group": "Pbca", "property": "point defect", "of": {"defect": "As on Sb's site"}, "method": {"name": "r²SCAN supercell at one k-point, searched from several starting structures in PBEsol, corrected for its size, and set against HSE06's band edges", "program": "VASP 6.6.1, with our DFT code for the band edges and the permittivity, and pydefect 0.10.1 for the correction", "known_error": "This sort of defect wasn't checked systematically, but donors' levels deeper than 0.1 eV were 0.4 eV from measured ones on average, and anion vacancies' 0.6 eV; formation energies were 0.5 eV off for Schottky and Frenkel pairs, nearly all in halides, and a like calculation of neutral oxygen vacancies was 0.8 eV off."}, "notes": ["Charges from +2 to −2 were calculated, in a supercell of 48 atoms whose images lie 9.9 Å apart. There, at one mean-value k-point, away from Γ, VASP relaxed 16 defect structures with PBEsol, and then, with r²SCAN, the best at each charge that the defect held. A relaxation stops, often at its first step in the second functional, once it is predicted to gain under 4 meV more in the first or 8 meV in the second, and that gain is counted. One that runs out of steps may have up to 50 meV left. The size correction (after Kumagai and Oba) uses a static permittivity of 24 to 30 by axis."], "caution": "Some of these results are doubtful; see the notes after them.", "values": {"host_band_gap_eV": 0.62, "stable_charges": [0, -2], "further_charges_may_be_stable": true, "transition_levels": [{"charges": "0/-2", "above_valence_band_eV": 0.6, "below_conduction_band_eV": 0.02}], "formation_energy_with_fermi_level_at_valence_band_top_eV": {"0": 0.36, "-2": 1.56}, "formation_energy_with_fermi_level_in_mid_gap_eV": 0.36, "growth_for_these_energies": {"favours_the_defect": "most", "chemical_potentials_from_elements_at_0_K_eV": {"As": -0.55, "Sb": -0.15}, "in_equilibrium_with": ["elemental Zn", "solid ZnSb₂ (structure by analogy)", "solid Zn₃As₂ from the Materials Project"]}}, "structure": {"cell": {"a": 6.218, "b": 7.732, "c": 8.136}, "sites": [["Zn", "8c", 0.0366, 0.1041, 0.1267], ["Sb", "8c", 0.1416, 0.5832, 0.8913]], "relaxed_in": "r²SCAN", "starting_structure": "a measured one from the Crystallography Open Database"}, "ground_state": {"method": "r²SCAN", "program": "our DFT code", "energy_above_hull_meV_per_atom": 1, "magnetic_order": "none"}, "notes_on_the_results": {"notes": ["Aligned by the mean electrostatic potential, HSE06's valence-band top lies 0.13 eV below r²SCAN's, and its conduction-band bottom 0.14 eV above r²SCAN's, whose gap is 0.35 eV with the supercell's settings. These values leave out spin–orbit coupling, which narrows the ground state's gap by 0.02 eV. Unless it is said below, a deep level stays put while those edges move, so its depth changes by that edge's shift.", "The level (0/−2) takes more than one electron at once, and there the charge −1 lies at most 0.02 eV higher (which is what a free electron adds to the charge of 0), so the size of any negative U isn't known.", "At a charge of 0, it has 4 Zn at 2.52 to 2.78 Å and 1 Sb at 2.65 Å, where Sb had 4 Zn at 2.66 to 2.85 Å and 1 Sb at 2.81 Å. At a charge of −2, it has 5 Zn at 2.47 to 2.83 Å, where Sb had 4 Zn at 2.66 to 2.85 Å and 1 Sb at 2.81 Å (of which 1 Sb is now 3.49 Å away), and lies 0.4 Å off the site, and 2 Zn atoms have moved 0.9 Å towards the defect's site.", "That near the conduction-band bottom, and at so high a charge, (0/−2) may not lie in the gap at all, given the error of the correction for the cell's size.", "The level (0/−2) lies inside r²SCAN's own conduction band, and would leave the gap if it moved with that edge to HSE06's. An electron that might trap itself beside it wasn't sought. Only the nearest neighbours are listed, so longer bonds may be left out.", "Another form of this crystal is 2 meV per atom lower, so this one may be unstable to a distortion that this supercell can't hold.", "The remaining notes are on the crystal's structure and ground state.", "In r²SCAN, a gap as narrow as this crystal's is often half the real one, or less."]}, "run_times": {"this_property": ["Our DFT code, r²SCAN single point (16 atoms, 24 k-points): 13 s on 4 vCPUs (AMD EPYC).", "Our DFT code, HSE06 single point with band energies (16 atoms, 54 k-points, bands at 8 k-points): 8.9 min on 16 vCPUs (AMD EPYC).", "Our DFT code, r²SCAN single point with band energies (16 atoms, 54 k-points, bands at 4 k-points): 18 s on 4 vCPUs (AMD EPYC).", "Our DFT code, r²SCAN DFPT Γ-point phonons, permittivity and Born charges with their ground state (16 atoms, 96 k-points, 8×8×8 k-mesh for the density and further k-points of its own for the field's response): 6.2 min on 16 vCPUs (AMD EPYC).", "pydefect, finite-size charge corrections, 14 runs: 2 s each on 4 vCPUs (AMD EPYC), summing to 28 s.", "Its runs, timed or not, include those on the perfect crystal, and any on an element, but not those behind its hull of competing phases."]}}